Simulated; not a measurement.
{"formula": "Cs2Bi2NpS6", "space_group": "C2/m", "property": "magnetic ordering temperature, exchange couplings and magnons", "method": {"name": "r²SCAN+rVV10 fit to collinear orders' energies, with a classical Monte Carlo", "program": "The DFT code and UppASD 6.0.2", "known_error": "Our tests had too few crystals with such spins to give its error."}, "notes": ["These values belong to the calculated collinear order, which may well not be the real one, and another order would have others.", "The couplings are from the energies of collinear orders, with the relaxed crystal held. 10 runs were made, in cells of up to 22 atoms. The k-meshes have 12 to 18 points.", "The Curie–Weiss temperature is much rougher than an ordering temperature, and can have the wrong sign where couplings compete.", "With the same couplings, quantum spins S would have mean-field and Curie–Weiss temperatures (S + 1)/S times as large as these classical ones.", "The remaining notes are on the crystal's structure and ground state.", "A partly filled 5f shell has several states in r²SCAN, and a calculation can end in one that is up to 0.1 eV per atom above the lowest, with another gap and another ranking of the magnetic orders.", "The ground state's moments on neptunium are the spins alone, without the orbital moments that spin–orbit coupling brings. The real moments on neptunium, and their order, may be quite different, or they may vanish.", "r²SCAN puts the filled 5f levels of neptunium too high and the empty ones too low, so the real gap may be much wider than r²SCAN's.", "r²SCAN+rVV10 can choose the wrong magnetic order, or give one to a crystal that really has none."], "caution": "Some of these results are doubtful; see the notes after them.", "structure": {"cell": {"a": 7.035, "b": 12.18, "c": 8.561, "beta": 106.61}, "sites": [["Cs", "4g", 0, 0.1705, 0], ["Bi", "4h", 0, 0.3326, 0.5], ["Np", "2c", 0, 0, 0.5], ["S", "4i", 0.2555, 0, 0.3157], ["S", "8j", 0.2246, 0.1605, 0.6848]], "relaxed_in": "r²SCAN+rVV10", "starting_structure": "a calculated one from the Alexandria database"}, "values": {"neel_temperature_K": null}, "ground_state": {"method": "r²SCAN+rVV10", "program": "dft", "energy_above_hull_meV_per_atom": 0, "magnetic_order": "antiferromagnetic"}, "notes_on_the_results": {"notes": ["Because of the f moments of Np, none of the figures below is given as a value.", "They are fitted to E = −Σ J e·e over pairs of unit vectors, so a positive J favours parallel spins. There are 4 couplings, out to 9.4 Å, which take in those of longer bonds. The fit misses the energies by 0.02 meV per spin, where those energies span 180 meV per spin. The spins are Np 3.0 μB, by the orders' net moments. Spin–orbit coupling is left out, and the functional describes the f moments of Np badly, so what follows may be far from the truth. One of the orders lies 180 meV per spin below the calculated order.", "The chief couplings in meV, each with the first atom's number of such neighbours and how their spins lie: Np–Np −45.7 (2 at 7.03 Å, parallel), −0.15 (4 at 7.03 Å, opposed), +45.2 (2 at 8.56 Å, opposed), −45.2 (2 at 9.40 Å, opposed).", "All of one atom's couplings add up to: Np −90.7 meV. In such a sum each counts as positive where it favours this order. In the model, parallel spins lie 0.57 meV per spin above this order, with the structure held.", "Cooled in UppASD, the model ends in a spiral or canted state, 180 meV per spin below this order. In that state the Np–Np pairs at 7.03 Å that are parallel in this order have a mean cosine of −1.00, and the Np–Np pairs at 8.56 Å that are opposed in this order have a mean cosine of +1.00.", "In a classical Monte Carlo (UppASD) the cooled state orders at 489 K, against 1050 K in mean field. That state isn't the collinear order that was calculated. In one direction its order has next to no stiffness, since its layers or chains are hardly coupled or since couplings cancel, and a lone layer or chain of such spins never quite orders. So the Monte Carlo's figure is only an estimate: the temperature at which the order spreads across the finite sample that was simulated, or across one of its layers. Whether and where the real crystal orders would depend on its anisotropy and on quantum fluctuations, which are left out. The Curie–Weiss temperature is −355 K for these classical spins.", "The remaining notes are on the crystal's structure and ground state.", "The spins lie 7.0 Å or more apart and hardly couple, so they would be paramagnetic at all but the lowest temperatures."]}, "run_times": {"this_property": ["r²SCAN+rVV10 single point, 10 runs (22 atoms, spin-polarised): from 28 s (16 k-points) to 6.7 min (18 k-points) on 16 vCPUs, summing to 22 min.", "UppASD, classical Heisenberg Monte Carlo temperature scan with the model's ground state (2 spins and 10 couplings per cell, supercells of some thousands of spins): 35 s on 16 vCPUs (Intel Xeon).", "Together these used 6.1 vCPU-hours."]}}